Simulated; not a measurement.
{"formula": "NaCuH3", "space_group": "P-1", "property": "relaxed structure and formation energy", "method": {"name": "r²SCAN", "program": "dft", "known_error": "On compounds other than oxides and halides in our tests, it missed measured formation enthalpies by 0.06 eV per atom and volumes by 1.6% on average. Its competing phases and elements may have used any of our builds. Put on one zero, their energies agreed within 0.13 meV per atom in nine of ten, but about one magnetic run in fifty ended in another state."}, "notes": ["A learned potential took the relaxation's first steps, and DFT finished it. No distortion of lower symmetry was looked for, except any that an order of spins or orbitals brings, so the crystal may be unstable against one.", "The hull is built from a list of measured and predicted phases of these elements, in the same method. Most of those were relaxed by a learned potential and then loosely by DFT, which in a few left the potential's cell as it was.", "In our tests the cohesive energies of 22 transition metals missed by 0.4 eV per atom on average, and a compound carries its elements' errors in proportion.", "The formation energy leaves out zero-point energy, which matters with so much hydrogen.", "A label such as Na1 counts that element's sites, in the structure's order.", "The formation energy is relative to bcc Na, fcc Cu and H₂ molecules.", "Our list of phases has no other structure of this formula, so none was compared.", "The gap in r²SCAN is typically 20 to 30% too narrow, by our tests."], "structure": {"cell": {"a": 4.574, "b": 5.525, "c": 5.565, "alpha": 81.69, "beta": 76.91, "gamma": 77.38}, "sites": [["Na", "1a", 0, 0, 0], ["Na", "1h", 0.5, 0.5, 0.5], ["Cu", "2i", 0.2511, 0.0196, 0.4762], ["H", "2i", 0.0416, 0.4794, 0.0527], ["H", "2i", 0.0834, 0.8102, 0.3886], ["H", "2i", 0.4638, 0.8634, 0.7]], "relaxed_in": "r²SCAN", "before_relaxation": {"source": "a calculated one from the Alexandria database", "space_group": "P-1", "cell": {"a": 4.629, "b": 5.569, "c": 5.59, "alpha": 81.79, "beta": 77.17, "gamma": 76.69}, "sites": [["Na", "1a", 0, 0, 0], ["Na", "1h", 0.5, 0.5, 0.5], ["Cu", "2i", 0.2503, 0.0208, 0.4766], ["H", "2i", 0.0408, 0.4795, 0.0537], ["H", "2i", 0.0862, 0.8108, 0.3859], ["H", "2i", 0.4672, 0.862, 0.6996]]}}, "values": {"formation_energy_eV_per_atom": -0.086, "energy_above_hull_meV_per_atom": 49, "cohesive_energy_eV_per_atom": 2.48, "band_gap_eV": 1.7, "gap_is_direct": false, "least_direct_gap_eV": 1.94, "density_g_per_cm3": 2.24, "volume_Å3_per_atom": 13.3, "magnetic_order": "none", "dimensions_of_bonding": 3, "is_polar": false, "nearest_neighbours_Å": {"H–H": 0.75, "Cu–H": 1.64, "Na–H": 2.34}, "neighbours": {"Na1": "8 H (4 at 2.34 to 2.43 and 4 at 2.76 to 2.82 Å)", "Na2": "4 H (2 at 2.39 and 2 at 2.40 Å) [NaH₄ square, angles 72 to 108°]", "Cu": "4 H at 1.64 to 1.76 Å and 2 Cu at 2.31 Å (Cu–Cu–Cu 164°) [CuH₄, with angles of 94 to 125°]", "H1": "1 H at 0.75 Å and 2 Na at 2.76 and 2.82 Å", "H2": "2 Cu at 1.69 and 1.70 Å (86° apart) and 2 Na at 2.34 and 2.40 Å", "H3": "2 Cu at 1.64 and 1.76 Å (85° apart) and 2 Na at 2.39 and 2.43 Å"}, "shortest_distances_of_other_pairs_Å": {"Na–Cu": 2.84}, "lowest_mixture_of_other_formulas": [{"formula": "Na2CuH3", "space_group": "Cmce", "share_of_atoms": 0.6, "formation_energy_eV_per_atom": -0.225, "structure_is_by_analogy": true}, {"formula": "H2", "share_of_atoms": 0.3}, {"formula": "Cu", "share_of_atoms": 0.1}], "energy_above_that_mixture_meV_per_atom": 49}, "notes_on_the_results": {"notes": ["Through its 8 H, Na1 shares edges with 2 Na and 2 Cu, and corners with 4 Na and 4 Cu. Through its 4 H, Na2 shares edges with 2 Cu, and corners with 4 Na (Na–H–Na 119 to 131°) and 4 Cu. Through its 4 H, Cu shares edges with 2 Na and 2 Cu, and corners with 4 Na.", "The relaxed crystal is itself among the listed phases, one from Alexandria.", "No moments survive from a start with parallel spins.", "The band gap is indirect, from a point near k = (0.5, 0.14, −0.12) to a point near k = (0.53, 0.46, 0.26). The least direct gap lies at a point near k = (0.49, 0.41, 0.24). Here k is in the reciprocal axes of the conventional cell."]}, "run_times": {"relaxation_and_ground_state": ["The learned potential PET-MAD, first guess at the structure, which DFT may not use (10 atoms): 10 s on 4 vCPUs (AMD EPYC).", "r²SCAN single point (10 atoms, 72 k-points, spin-polarised): 13 s on 4 vCPUs (Intel Xeon).", "r²SCAN relaxation, 2 runs (10 atoms): 7 s (72 k-points, 9 steps) and 7 s (288 k-points, 2 steps) on 16 vCPUs (Intel Xeon).", "r²SCAN single point with band energies (10 atoms, 80 k-points, bands at 252 k-points): 13 s on 16 vCPUs (Intel Xeon).", "r²SCAN single point with band energies, 2 runs (10 atoms, 80 k-points): 7 s (bands at 73 k-points) and 8 s (bands at 60 k-points) on 4 vCPUs.", "Together these used 9.7 vCPU-minutes."]}}